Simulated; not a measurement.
{"formula": "ZrCl2", "space_group": "R3m", "property": "relaxed structure and ground state", "method": {"name": "r²SCAN0", "program": "dft", "in_general": "The crystal is relaxed with density functional theory in a plane-wave PAW code, using r²SCAN0, a hybrid of r²SCAN with a quarter of exact exchange, with spin. DFT starts from a learned potential's guess (PET-MAD or PET-OMat) where that lies near the starting structure, and from the starting structure too where the guess goes far. A few collinear magnetic orders are tried wherever a moment survives, and the relaxation keeps the starting symmetry unless such an order lowers it. All this is at 0 K, for perfectly ordered crystals, without zero-point energy, spin–orbit coupling, a Hubbard U or long-range dispersion forces. Here r²SCAN relaxes each crystal first and searches its magnetic orders. r²SCAN0 then relaxes it again on a coarser k-mesh, and its energy is corrected to the usual mesh by the change that r²SCAN shows between the two. In HSE06, where we tested it, that leaves an error of about 2 meV per atom in an insulator, and up to 20 in a metal. Where both functionals give a crystal no moments and a gap of over 0.15 eV, and r²SCAN shows that the coarser mesh displaces its structure, that is corrected in the same way."}, "values": {"volume_Å3_per_atom": 22.35, "density_g_per_cm3": 4.02, "formation_energy_eV_per_atom": -2.01, "band_gap_eV": 2.2, "least_direct_gap_eV": 2.87, "magnetic_order": "none"}, "structure": {"cell": {"a": 3.385, "c": 20.267}, "sites": [["Zr", "3a", 0, 0, 0], ["Cl", "3a", 0, 0, 0.2492], ["Cl", "3a", 0, 0, 0.4175]], "relaxed_in": "r²SCAN0", "starting_structure": "a measured one from the Crystallography Open Database", "before_relaxation": {"space_group": "R3m", "cell": {"a": 3.382, "c": 19.38}, "sites": [["Zr", "3a", 0, 0, 0], ["Cl", "3a", 0, 0, 0.246], ["Cl", "3a", 0, 0, 0.421]]}}, "measured": ["Measured at an unlisted temperature: a = 3.382 Å and c = 19.380 Å (Vestnik Moskovskogo Universiteta, Khimiya 14, 67, 1973; COD 1530902). The relaxed volume is 4.8% larger. In the measured cell, the relaxed fractional coordinates put every atom within 0.07 Å of its measured place."], "notes_on_the_results": {"notes": ["Relaxed ZrCl₂: space group R3m, 3 atoms in the primitive cell, 22.35 Å³ per atom, 4.02 g/cm³", "Neighbours: Zr has 6 Cl at 2.59 Å and 6 Zr at 3.39 Å [ZrCl₆ trigonal prism]. Cl1 has 3 Zr at 2.59 Å. Cl2 has 3 Zr at 2.59 Å.", "The strongest bonds, judged by their lengths, form layers, and the shortest contact between those is Cl–Cl at 3.87 Å.", "Formation energy: −2.010 eV per atom, from ω-Zr (space group P6/mmm; r²SCAN0 puts this form 18 meV per atom lower than hcp Zr) and Cl₂ molecules.", "Magnetism: no moments. No lower state with moments came from a search in r²SCAN.", "r²SCAN had relaxed the crystal to 22.56 Å³ per atom.", "Band gap (r²SCAN0): 2.20 eV, indirect, from a point near k = (0.34, 0.34, 0) to a point near k = (0.12, 0.12, 0). The least direct gap is 2.87 eV, at the zone-boundary point k = (0, 0, 1.5). On this structure r²SCAN's gap is 1.04 eV, and its least direct gap is 1.64 eV. Here k is in the reciprocal axes of the conventional cell."]}, "run_times": {"this_calculation": ["r²SCAN single point, 5 runs: from 1 s (3 atoms, 100 k-points, light settings) to 16 s (3 atoms, 196 k-points, spin-polarised) on 4 vCPUs (Intel Xeon), summing to 34 s.", "r²SCAN relaxation, 2 runs (3 atoms): 16 s (578 k-points, 4 steps) and 26 s (196 k-points, 7 steps) on 4 vCPUs (Intel Xeon).", "r²SCAN0 relaxation (3 atoms, 100 k-points, 5 steps): 40 s on 16 vCPUs (Intel Xeon).", "r²SCAN single point with band energies, 2 runs (3 atoms, 196 k-points): 5 s (bands at 26 k-points) and 7 s (bands at 90 k-points) on 4 vCPUs (Intel Xeon).", "r²SCAN0 single point with band energies (3 atoms, 256 k-points, bands at 3 k-points): 19 s on 16 vCPUs (AMD EPYC).", "Together these used 22 vCPU-minutes."]}}